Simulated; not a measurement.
{"formula": "Sc4SeS5", "space_group": "C2/m", "property": "self-trapping of a carrier as a small polaron", "of": {"carrier": "electron"}, "method": {"name": "r²SCAN supercell at one k-point, searched from several distortions in PBEsol, with the carrier's self-interaction avoided by taking its energy from an orbital of the distorted, neutral cell and its forces from a run with a twentieth of it", "program": "VASP 6.6.1, with our DFT code for the permittivities", "known_error": "In 34 cases in oxides and halides, of which only three were free holes, it agreed with measurement on whether a carrier traps itself."}, "notes": ["A starting distortion around a single atom was calculated for Sc, and for no other element.", "Only a few of the crystal's bonds and sites were distorted, so a trap elsewhere isn't ruled out."], "caution": "The crystal's structure or ground state is in some doubt; see the notes after the results.", "structure": {"cell": {"a": 16.132, "b": 3.732, "c": 7.65, "beta": 105.49}, "sites": [["Sc", "4i", 0.1809, 0, 0.1175], ["Sc", "4i", 0.495, 0, 0.7297], ["Se", "2a", 0, 0, 0], ["S", "2c", 0, 0, 0.5], ["S", "4i", 0.3386, 0, 0.1343], ["S", "4i", 0.3379, 0, 0.674]], "relaxed_in": "r²SCAN", "starting_structure": "a calculated one from the Alexandria database"}, "values": {"trapping_energy_eV": 0.0}, "ground_state": {"method": "r²SCAN", "program": "our DFT code", "energy_above_hull_meV_per_atom": 95, "magnetic_order": "none"}, "notes_on_the_results": {"notes": ["The supercell has 50 atoms, and its images lie 9.8 Å apart. In that cell, at one mean-value k-point, away from Γ, VASP relaxed three starting distortions with PBEsol, in which none bound the electron, and then the likeliest of them with r²SCAN. In r²SCAN, at that k-point, the undistorted cell's lowest empty orbital is 92% on Sc and 6% on Se, counting only what lies within spheres about the atoms, which would miss much of it if it is s-like.", "No self-trapped electron was found. From the likeliest starting structure it spread too far to count as localised in both functionals, even when the forces that it exerts on the atoms were artificially increased. So the trapping energy is given as 0. A large polaron, wider than the cell, isn't ruled out.", "The remaining notes are on the crystal's structure and ground state.", "In r²SCAN, a gap as narrow as this crystal's is often half the real one, or less."]}, "run_times": {"this_property": ["Our DFT code, r²SCAN single point (10 atoms, 36 k-points): 7 s on 4 vCPUs (AMD EPYC).", "Our DFT code, r²SCAN DFPT permittivity and Born charges with their ground state (10 atoms, 36 k-points): 82 s on 16 vCPUs (AMD EPYC).", "Our DFT code, r²SCAN DFPT Γ-point phonons with their ground state (10 atoms, 36 k-points): 5.0 min on 16 vCPUs (AMD EPYC).", "pydefect, finite-size charge corrections: 3 s on 4 vCPUs (AMD EPYC)."]}}